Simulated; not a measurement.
{"formula": "Hf4Cu2In5", "space_group": "P2/m", "property": "magnetic ground state among collinear orders", "method": {"name": "r²SCAN", "program": "dft", "known_error": "On metals with no moment on V to Ni or in an f shell in our tests, it told rightly whether a magnet has a net moment or is an antiferromagnet in 4 of 7, gave moments to 7 of 18 that have no magnetic order, and made weak magnets' moments several times too large. Its competing phases and elements may have used any of our builds. Put on one zero, their energies agreed within 0.13 meV per atom in nine of ten, but about one magnetic run in fifty ended in another state."}, "notes": ["The moments are spins alone, and a site's is that within a sphere whose radius is about 0.4 of its atom's shortest bond.", "A label such as Hf1 counts that element's sites, in the structure's order.", "The values with spin–orbit coupling rest on a further run, with no atom moved and the spins started along c. All the others leave it out."], "caution": "Some of these results are doubtful; see the notes after them.", "structure": {"cell": {"a": 7.48, "b": 3.211, "c": 9.216, "beta": 94.11}, "sites": [["Hf", "2m", 0.2806, 0, 0.5616], ["Hf", "2m", 0.3154, 0, 0.1436], ["Cu", "2n", 0.4304, 0.5, 0.3698], ["In", "1b", 0, 0.5, 0], ["In", "2n", 0.0441, 0.5, 0.3283], ["In", "2n", 0.3381, 0.5, 0.8534]], "relaxed_in": "r²SCAN", "starting_structure": "a calculated one from the Alexandria database"}, "values": {"magnetic_order": "ferromagnetic", "kind_of_order_is_decided_in_this_method": false, "net_moment_μB_per_formula_unit": 0.8, "magnetisation_T": 0.042, "site_moments_μB": {"Hf1": 0.14, "Cu": 0.05}, "spin_polarisation_at_fermi_level_percent": -12, "with_spin_orbit": {"net_spin_moment_μB_per_formula_unit": 0.72}, "without_it_on_the_same_k_points": {"net_spin_moment_μB_per_formula_unit": 0.73}, "list_of_orders": [{"order": "parallel spins", "energy_meV_per_magnetic_atom": -4.8}, {"order": "no moments", "energy_meV_per_magnetic_atom": 0}]}, "ground_state": {"method": "r²SCAN", "program": "dft", "energy_above_hull_meV_per_atom": 35}, "notes_on_the_results": {"notes": ["By their coarse meshes of k-points, the list's energies can be several meV off.", "The polarisation is averaged over about 0.1 eV, and is negative since it favours the minority spin.", "The magnetic order is undecided, since a rougher run with opposed spins, which are slight within the atomic spheres, ended near or below parallel spins and wasn't followed up. The values are for the lowest of the other states. DFT often gives a metal weak moments that the real one lacks, so this one's may not be real.", "No state is clearly lower than this one, of those found from eight collinear starts. The list's distances and energies, per magnetic atom, are from rougher runs with fewer k-points, on the structure relaxed from parallel spins. With the two compared states relaxed and with the full k-points, the best other state lies 7.3 meV per magnetic atom higher. One rougher run, whose opposed spins are slight within the atomic spheres, ended 3.5 meV per magnetic atom above parallel spins, and isn't counted among the other states. So parallel spins may lead by less or not at all. The atoms that count as magnetic here are half of the Hf."]}}